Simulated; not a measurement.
{"title": "On NiF₂(110), one Ni atom takes 2 Me₂amd in exchange for the surface's halide", "sort": "ligand exchange", "process": "A model of a step in thermal atomic layer etching. Materials and reagents are varied systematically, so this pair needn't be a known or workable etch.", "surface": "NiF₂(110). The reacting atom is one of the top Ni atoms, chosen for its low coordination. It starts with 5 F as neighbours, of which no F is terminal.", "notation": "Each energy is that of its equation's right side less the left, so it's negative where energy is released. What isn't in square brackets is a gas. Me₂amd is N,N'-dimethylacetamidinate.", "series": [{"series": "On fluorides and fluorinated surfaces, a metal atom takes 2 Me₂amd in exchange for the surface's halide", "what_changes": "the surface", "here": "NiF₂(110)"}, {"series": "On the (110) face of a rutile difluoride, a metal atom takes 2 Me₂amd in exchange for the surface's halide", "what_changes": "the compound", "here": "NiF₂"}, {"series": "On NiF₂(110), one Ni atom takes 2 of an anionic ligand in exchange for the surface's halide", "what_changes": "the ligand", "here": "Me₂amd"}, {"series": "On NiF₂(110), one Ni atom takes one Me₂amd after another", "what_changes": "their number", "here": 2}, {"series": "On fluorides and fluorinated surfaces, a metal atom takes as many Me₂amd as its valence", "what_changes": "the surface", "here": "NiF₂(110)"}], "method": {"slab": "The slab was cut from the crystal, at r²SCAN+rVV10's lattice, as a stoichiometric and nonpolar one whose ending the learned potential PET-MAD chose. Both its sides were relaxed in r²SCAN+rVV10 before its lowest atoms were held. Its ions start in high spin, in an antiferromagnetic order. The searches for lower electronic states keep that order, and no Hubbard U is used. For this record DFT relaxed all but the 30 held atoms of the slab's 108 (Ni₃₆F₇₂), in a periodic cell of 11.26 by 11.26 Å at 109° (1.20 nm²) that is 30 Å high.", "dft": "Plane-wave PAW DFT in our DFT code, with a cutoff of 570 eV (around which the plane waves fade out), the Γ point alone, Gaussian smearing of 0.02 eV and a dipole correction. Each gas is one molecule in a box, at the same cutoff. Structures were converged on r²SCAN+rVV10's own forces, to 0.03 eV/Å unless a doubt says otherwise, by our optimiser, in which a learned potential only chooses the next point. Each energy is then a single point with a search for lower electronic states, magnetic ones included. The values in HSE06-D3(BJ), rev-vdW-DF2, RPBE and ωB97M-V are such single points on r²SCAN+rVV10's structures, and not those methods' own minima or saddles. RPBE has no dispersion term, so can put a state that dispersion binds, as it does a large adsorbed molecule, far too high.", "search": "Each changed surface was searched with the potential PET-MAD-S 1.6, learned from r²SCAN without spin, with D3(BJ) added, in 288 to 816 relaxations from random starts, short hot dynamics, ligands placed anew and hops of anions. That potential was shown Mg in place of Ni, and Zn for the reacting atom, and in a second search Ni itself there, for low spin. The lowest forms were then annealed and ranked again by a second learned potential, for further starts. Only forms in which every ligand is whole and bonded to the reacting atom, and no other metal atom has moved by over 1.6 Å, were counted. Those counts include a deeper search, from new starts and with more moves of anions, for the surface with 2 Me₂amd on its Ni atom and 2 F fewer and the surface without its Ni atom and 2 F. The vacancy was also searched without the limit on moves. More starts were then made from these states' forms and their relatives' (with other ligands, or more or fewer, on this slab or a like one), and most were first relaxed and ranked with a second learned potential. Such a start led DFT to the given form of [the surface without its Ni atom and 2 F]. This record's counts and times leave out that ranking, and the starts that weren't kept. Molecules' shapes and spins were searched with the learned potential OrbMol-v2. DFT relaxed the lowest one or few of each, and its own lowest is given. A lower form may exist.", "crystal": "The bulk crystal is NiF₂ in the space group P4_2/mnm, relaxed in r²SCAN+rVV10, with a 5×5×7 mesh of k-points. It starts as an antiferromagnet, and its largest moment in μB ends at 1.8 in HSE06-D3(BJ), 1.6 in RPBE, 1.6 in rev-vdW-DF2, 1.7 in r²SCAN+rVV10 and 1.8 in ωB97M-V."}, "known_errors": ["This sort missed our check against the temperatures at which chlorosilanes and TiCl₄ begin to etch fluoride powders, which tests only an order. Over 17 cases, the energy of an atom's whole removal from one flat face in r²SCAN+rVV10 put 28 of 38 like pairs (74%) in the measured order, where the mark was 75% and chance gives 50%. Those cases rest on seven slabs, and no other ligand or sort of surface was tested.", "A search with twice the effort and another seed led DFT to a form of one of the changed surfaces over 0.1 eV lower in 11 of 46 repeated cases (by up to 1.33 eV). Those repeats were made without any deeper search. On halides, slabs with 1.5 to 2.1 times the atoms changed 12 cases' energies by 0.076 eV on average (2.1% of their mean size), and by at most 0.22. VASP, on the same structures and where it found the same total moments, changed 26 cases' energies by 0.035 eV on average (1.3% of their mean size), and by at most 0.18. A finer k-mesh changed 24 cases' energies by 0.007 eV on average (0.2% of their mean size), and by at most 0.08.", "With two or more ligands on the atom, one search alone can miss a far lower form. ", "Molecules and crystals passed our check of the changes between like cases, against measured or tabulated enthalpies, which include the vibrations that these energies lack. r²SCAN+rVV10's mean errors, with their shares of the enthalpies' mean size, were 0.17 eV (5%) for 19 sublimations of halides, 0.10 eV (9%) for 13 gaseous dimers and adducts, 0.31 eV (33%) for 9 gas reactions that each exchange two to four F for Cl (half of it from InF₃ alone) and 0.33 eV (35%) for 4 reactions that form gaseous acetylacetonates. In the first two groups its values mostly lie above the enthalpies. On r²SCAN+rVV10's structures the four shares were 4, 8, 50 and 52% in HSE06-D3(BJ); 11, 10, 39 and 46% in rev-vdW-DF2; 43, 42, 41 and 53% in RPBE; 4, 5, 35 and 24% in ωB97M-V.", "Energies are electronic ones, extrapolated to no smearing, with no zero-point, thermal or entropy terms and no spin–orbit coupling. They hold for this slab and coverage, and the slab's size wasn't varied for this case.", "These are differences between minima. No barrier was calculated, nor any decomposition of the ligands, and each gas is the one written molecule, though some would condense or form larger ones."], "doubts": ["Some of these results are doubtful; see the notes after them."], "values": [{"quantity": "energy to take up the last ligand from its acid", "definition": "[the surface with 1 Me₂amd on its Ni atom and 1 F fewer] + H(Me₂amd) → [the surface with 2 Me₂amd on its Ni atom and 2 F fewer] + HF", "eV": {"r²SCAN+rVV10": 1.11, "HSE06-D3(BJ)": 1.27, "rev-vdW-DF2": 0.93, "RPBE": 2.19, "ωB97M-V": 1.12}, "agreement": "The 4 methods with dispersion agree on the sign, and span 0.34 eV, or 31% of r²SCAN+rVV10's value. RPBE, without dispersion, has the same sign as r²SCAN+rVV10."}, {"quantity": "energy for the atom to leave with its ligands", "definition": "[the surface with 2 Me₂amd on its Ni atom and 2 F fewer] → [the surface without its Ni atom and 2 F] + Ni(Me₂amd)₂", "eV": {"r²SCAN+rVV10": 4.49, "HSE06-D3(BJ)": 3.89, "rev-vdW-DF2": 2.91, "RPBE": -0.23, "ωB97M-V": 4.63}, "agreement": "The 4 methods with dispersion agree on the sign, and span 1.72 eV, or 38% of r²SCAN+rVV10's value. RPBE, without dispersion, has the opposite sign to r²SCAN+rVV10."}, {"quantity": "energy for the atom to leave as its plain halide", "definition": "[the starting surface] → [the surface without its Ni atom and 2 F] + NiF₂", "eV": {"r²SCAN+rVV10": 5.49, "HSE06-D3(BJ)": 5.05, "rev-vdW-DF2": 3.97, "RPBE": 2.62, "ωB97M-V": 5.47}, "agreement": "The 4 methods with dispersion agree on the sign, and span 1.52 eV, or 28% of r²SCAN+rVV10's value. RPBE, without dispersion, has the same sign as r²SCAN+rVV10."}, {"quantity": "energy of the whole removal from this site", "definition": "[the starting surface] + 2 H(Me₂amd) → [the surface without its Ni atom and 2 F] + Ni(Me₂amd)₂ + 2 HF", "eV": {"r²SCAN+rVV10": 4.68, "HSE06-D3(BJ)": 4.42, "rev-vdW-DF2": 2.77, "RPBE": 2.05, "ωB97M-V": 4.92}, "agreement": "The 4 methods with dispersion agree on the sign, and span 2.15 eV, or 46% of r²SCAN+rVV10's value. RPBE, without dispersion, has the same sign as r²SCAN+rVV10."}, {"quantity": "energy of the vacancy's healing", "definition": "[the surface without its Ni atom and 2 F] → [the surface without its Ni atom and 2 F, with its other metal atoms free to change sites]", "eV": {"HSE06-D3(BJ)": -0.96, "rev-vdW-DF2": -0.67, "RPBE": -0.61, "ωB97M-V": -1.03}}, {"quantity": "energy of the whole removal from the bulk crystal", "definition": "[one Ni atom's share of the bulk crystal] + 2 H(Me₂amd) → Ni(Me₂amd)₂ + 2 HF", "eV": {"r²SCAN+rVV10": 2.71, "HSE06-D3(BJ)": 2.61, "rev-vdW-DF2": 1.25, "RPBE": 0.96, "ωB97M-V": 2.93}, "agreement": "The 4 methods with dispersion agree on the sign, and span 1.68 eV, or 62% of r²SCAN+rVV10's value. RPBE, without dispersion, has the same sign as r²SCAN+rVV10."}], "notes": ["With 2 Me₂amd, a form with a ligand on a neighbouring atom may lie lower.", "In rev-vdW-DF2 a slab has next to no gap where r²SCAN+rVV10 gives it one, so those values are less sure.", "The energies of leaving and removal are to the vacancy at the atom's own site. Adding the energy of healing gives them once its neighbours have moved.", "HSE06-D3(BJ)'s values are less sure, since the program warned of the surface with 2 Me₂amd on its Ni atom and 2 F fewer and the surface without its Ni atom and 2 F (dispersion reference change).", "D3's coefficients for Ni switch near these structures, by a step of about 0.06 eV for each such atom, so HSE06-D3(BJ)'s values, and any that build on them, are less sure."], "states": {"about": "All of these are r²SCAN+rVV10's, unless a key names another method. An atom's number is its place in the cell, and a bonded neighbour is any atom within about 1.3 times the sum of the covalent radii. Atoms' moments are Hirshfeld's. A slab's gap and edges are those of the whole thin slab at its k-points, surface states and underside included, so they aren't the material's own. Where a molecule has no bound empty level, its LUMO is a state of its box. The dipole is the whole cell's, and is positive where its positive end is on top. Numbers differ from state to state. Positions are those of the reacting atom, its ligands and their bonded neighbours, or of the atoms around a vacancy, with the vacuum along +z.", "each": [{"state": "the starting surface", "formula": "Ni₃₆F₇₂", "bonded_neighbours_Å": {"Ni36": "F79 1.94, F92 1.97, F89 1.97, F96 1.97, F82 1.97"}, "bonds_that_tie_it_to_the_surface_Å": {"Ni36": [1.94, 1.97, 1.97, 1.97, 1.97]}, "bader_charges_e": {"Ni36": 1.47}, "moments_muB": {"cell": 0.0, "Ni36": 1.75, "sizes on the other Ni": "1.72 to 1.75"}, "gap_eV": {"r²SCAN+rVV10": 1.68, "HSE06-D3(BJ)": 4.32}, "band_edges_from_the_vacuum_eV": {"r²SCAN+rVV10": {"highest_filled": -7.09, "lowest_empty": -5.41}, "HSE06-D3(BJ)": {"highest_filled": -8.61, "lowest_empty": -4.3}}, "dipole_e_Å": 0.01, "positions_Å": "Ni36 -0.57 4.46 13.76; F79 -0.59 4.43 11.82; F82 -2.53 4.34 13.92; F89 1.39 4.58 13.86; F92 -1.09 6.36 13.86; F96 -0.04 2.57 13.92"}, {"state": "the surface with 1 Me₂amd on its Ni atom and 1 F fewer", "formula": "Ni₃₆C₄H₉N₂F₇₁", "other_starts_relaxed_by_dft_lie_higher_by_eV": [0.0, 0.0, 0.01, 0.81, 1.1], "bonded_neighbours_Å": {"Ni36": "N108 1.96, F79 2.01, F89 2.02, F92 2.03, F96 2.05, F82 2.06"}, "bonds_that_tie_it_to_the_surface_Å": {"Ni36": [2.01, 2.02, 2.03, 2.05, 2.06]}, "ligands'_bonds_to_metal_atoms_Å": ["Me₂amd: N108–Ni36 1.96, N112–Ni25 2.11, N112–Ni27 2.10"], "rise_from_its_starting_place_Å": 0.06, "bader_charges_e": {"Ni36": 1.41, "N108": -1.27, "N112": -1.17, "sum over the ligands": -0.42}, "moments_muB": {"cell": 0.0, "Ni36": 1.7, "sizes on the other Ni": "1.69 to 1.75"}, "gap_eV": {"r²SCAN+rVV10": 1.2, "HSE06-D3(BJ)": 3.08}, "dipole_e_Å": 0.88}, {"state": "the surface with 2 Me₂amd on its Ni atom and 2 F fewer", "formula": "Ni₃₆C₈H₁₈N₄F₇₀", "other_starts_relaxed_by_dft_lie_higher_by_eV": [0.01, 0.02, 0.95, 1.44, 1.44], "bonded_neighbours_Å": {"Ni36": "N122 2.01, N107 2.01, F96 2.01, F92 2.02"}, "bonds_that_tie_it_to_the_surface_Å": {"Ni36": [2.01, 2.02]}, "ligands'_bonds_to_metal_atoms_Å": ["Me₂amd: N107–Ni36 2.01, N111–Ni25 2.16, N111–Ni27 2.15", "Me₂amd: N122–Ni36 2.01, N126–Ni19 2.17, N126–Ni21 2.13"], "rise_from_its_starting_place_Å": 0.67, "bader_charges_e": {"Ni36": 1.36, "N107": -1.25, "N111": -1.18, "N122": -1.25, "N126": -1.17, "sum over the ligands": -0.95}, "moments_muB": {"cell": 0.0, "Ni36": 1.69, "sizes on the other Ni": "1.69 to 1.75"}, "gap_eV": {"r²SCAN+rVV10": 1.27, "HSE06-D3(BJ)": 3.12}, "band_edges_from_the_vacuum_eV": {"r²SCAN+rVV10": {"highest_filled": -4.81, "lowest_empty": -3.54}, "HSE06-D3(BJ)": {"highest_filled": -5.56, "lowest_empty": -2.44}}, "dipole_e_Å": 1.53, "positions_Å": "Ni19 -1.22 1.01 13.98; Ni21 -3.72 2.69 13.86; Ni25 2.59 6.24 13.85; Ni27 0.07 7.90 13.97; Ni36 -0.58 4.46 14.43; F92 -1.15 6.34 13.99; F96 0.01 2.57 14.02; N107 0.75 4.80 15.90; C108 1.02 3.58 16.65; C109 1.41 5.88 16.22; C110 2.31 5.86 17.43; N111 1.36 7.03 15.45; C112 1.84 8.21 16.19; H113 0.90 3.70 17.73; H114 0.35 2.80 16.32; H115 2.06 3.24 16.48; H116 3.07 6.62 17.40; H117 1.72 5.99 18.34; H118 2.82 4.90 17.49; H119 1.51 8.19 17.23; H120 2.93 8.31 16.19; H121 1.40 9.11 15.77; N122 -1.86 4.10 15.93; C123 -2.05 5.30 16.74; C124 -2.48 3.00 16.28; C125 -3.21 2.95 17.60; N126 -2.55 1.90 15.45; C127 -3.15 0.74 16.13; H128 -3.12 5.52 16.89; H129 -1.58 5.24 17.72; H130 -1.60 6.15 16.23; H131 -4.29 2.96 17.40; H132 -2.98 2.04 18.15; H133 -2.97 3.79 18.23; H134 -3.17 -0.11 15.45; H135 -4.18 0.93 16.47; H136 -2.55 0.41 16.98"}, {"state": "H(Me₂amd)", "formula": "C₄H₁₀N₂", "other_starts_relaxed_by_dft_lie_higher_by_eV": [0.05], "bonded_neighbours_Å": {"H1": "N2 1.00"}, "bader_charges_e": {"H1": 0.39, "N6": -1.24}}, {"state": "HF", "formula": "HF", "bonded_neighbours_Å": {"H1": "F2 0.92"}, "bader_charges_e": {"H1": 0.72, "F2": -0.72}}, {"state": "the surface without its Ni atom and 2 F", "formula": "Ni₃₅F₇₀", "other_starts_relaxed_by_dft_lie_higher_by_eV": [0.14, 0.14, 0.57], "bonded_neighbours_Å": {"F78": "Ni16 1.91, Ni18 1.91", "F91": "Ni27 1.89, Ni30 1.90", "F88": "Ni25 1.89, Ni35 1.90", "F81": "Ni21 1.89, Ni30 1.90", "F95": "Ni19 1.89, Ni35 1.90", "Ni27": "F91 1.89, F98 1.91, F92 1.96, F89 2.01, F90 2.06", "Ni25": "F88 1.89, F97 1.91, F86 1.96, F89 2.01, F87 2.06", "Ni21": "F81 1.89, F96 1.91, F83 1.96, F80 2.01, F82 2.06"}, "moments_muB": {"cell": -2.0, "sizes on the other Ni": "1.72 to 1.76"}, "gap_eV": {"r²SCAN+rVV10": 1.38, "HSE06-D3(BJ)": 4.0}, "dipole_e_Å": 0.45, "positions_Å": "Ni21 -3.81 2.78 13.78; Ni25 2.66 6.13 13.78; Ni27 -0.04 8.06 13.78; F78 -0.59 4.43 11.79; F81 -2.70 4.29 13.97; F88 1.55 4.61 13.94; F91 -1.11 6.51 13.94; F95 -0.04 2.39 13.97"}, {"state": "Ni(Me₂amd)₂", "formula": "NiC₈H₁₈N₄", "other_starts_relaxed_by_dft_lie_higher_by_eV": [0.43], "bonded_neighbours_Å": {"Ni1": "N21 1.89, N6 1.89, N17 1.89, N2 1.89, C19 2.28, C4 2.28"}, "bader_charges_e": {"Ni1": 0.9, "N2": -1.23, "N6": -1.23, "N17": -1.23, "N21": -1.23}, "homo_lumo_gap_eV": {"r²SCAN+rVV10": 2.26, "HSE06-D3(BJ)": 4.23}, "positions_Å": "Ni1 8.51 9.50 10.50; N2 7.40 10.45 11.70; C3 7.42 11.77 12.27; C4 7.33 9.35 12.45; C5 7.01 9.32 13.91; N6 7.66 8.30 11.70; C7 8.00 7.02 12.25; H8 7.28 12.50 11.48; H9 8.36 12.00 12.78; H10 6.61 11.91 12.99; H11 6.23 10.04 14.15; H12 6.67 8.33 14.22; H13 7.89 9.57 14.50; H14 7.21 6.65 12.91; H15 8.94 7.02 12.81; H16 8.10 6.30 11.44; N17 9.62 8.55 9.29; C18 9.58 7.23 8.72; C19 9.68 9.64 8.54; C20 9.98 9.67 7.08; N21 9.35 10.69 9.29; C22 9.02 11.98 8.75; H23 9.75 6.49 9.51; H24 10.37 7.09 7.97; H25 8.62 7.00 8.25; H26 10.27 10.67 6.75; H27 9.10 9.37 6.51; H28 10.78 8.97 6.84; H29 9.80 12.35 8.07; H30 8.07 11.98 8.20; H31 8.94 12.70 9.56"}, {"state": "NiF₂", "formula": "NiF₂", "bonded_neighbours_Å": {"Ni1": "F3 1.70, F2 1.70"}, "bader_charges_e": {"Ni1": 1.26, "F3": -0.63}, "moments_muB": {"molecule": 2.0, "Ni1": 1.64, "F2": 0.18, "F3": 0.18}}, {"state": "the surface without its Ni atom and 2 F, with its other metal atoms free to change sites", "formula": "Ni₃₅F₇₀", "other_starts_relaxed_by_dft_lie_higher_by_eV": [0.0], "bonded_neighbours_Å": {"Ni27": "F91 1.92, F78 1.94, F81 1.98, F99 1.99, F97 2.00", "F78": "Ni27 1.94, Ni16 2.00, Ni18 2.00", "F91": "Ni27 1.92, Ni30 1.92", "F81": "Ni30 1.97, Ni27 1.98, Ni21 2.00", "Ni35": "F74 1.94, F85 1.96, F99 1.96, F93 1.99, F97 1.99", "Ni19": "F95 1.92, F98 1.96, F80 2.02, F94 2.04, F64 2.05, F99 2.05", "Ni25": "F89 1.89, F88 1.92, F86 1.97, F87 2.02, F97 2.03", "F88": "Ni25 1.92, Ni23 1.96"}, "moments_muB": {"cell": -2.0, "sizes on the other Ni": "1.72 to 1.77"}, "gap_eV": {"r²SCAN+rVV10": 1.51, "HSE06-D3(BJ)": 4.19}, "dipole_e_Å": 0.5}]}, "notes_on_the_results": {"doubts": ["In the surface with 2 Me₂amd on its Ni atom and 2 F fewer the ligands come within 2.8 Å of their periodic images, so its energy is that of a crowded layer."]}, "run_times": ["r²SCAN+rVV10 relaxation in our DFT code, with the learned potential PET-MAD choosing the steps, 19 runs (105 to 136 atoms): 235 to 772 s each on 16 vCPUs (AMD EPYC, AMD EPYC 9755, Intel Xeon).", "r²SCAN+rVV10 single point in our DFT code, with a search for lower electronic states, 19 runs (105 to 136 atoms): 169 to 431 s each on 16 vCPUs (AMD EPYC, AMD EPYC 9755, Intel Xeon, Intel Xeon 6975P-C).", "search for low forms with the learned potential PET-MAD and D3(BJ), 10 runs (105 to 136 atoms): 1,515 to 5,077 s each on 16 vCPUs (AMD EPYC, Intel Xeon).", "rev-vdW-DF2 single point in our DFT code, with a search for lower electronic states, 5 runs (105 to 136 atoms): 70 to 186 s each on 16 vCPUs (AMD EPYC, AMD EPYC 9755, Intel Xeon).", "RPBE single point in our DFT code, with a search for lower electronic states, 5 runs (105 to 136 atoms): 66 to 252 s each on 16 vCPUs (AMD EPYC, AMD EPYC 9755, AMD EPYC 9R45, Intel Xeon).", "HSE06-D3(BJ) single point in our DFT code, with a search for lower electronic states, 2 runs (105 to 108 atoms): 355 to 1,352 s each on 16 vCPUs (AMD EPYC, Intel Xeon).", "ωB97M-V single point in our DFT code, with a search for lower electronic states, 2 runs (105 to 108 atoms): 1,122 to 6,798 s each on 16 vCPUs (AMD EPYC, Intel Xeon).", "anneals by molecular dynamics, and relaxations with a learned potential, and not DFT, 4 runs (105 to 136 atoms): 107 to 141 s each on one shared H100.", "HSE06-D3(BJ) single point in our DFT code, with a search for lower electronic states, 3 runs (105 to 136 atoms): 24 to 27 s each on one H100.", "ωB97M-V single point in our DFT code, with a search for lower electronic states, 3 runs (105 to 136 atoms): 47 to 63 s each on one H100.", "search for a molecule's low forms with the learned potential OrbMol-v2, 4 runs (2 to 31 atoms): 16 to 216 s each on 8 vCPUs (AMD EPYC, Intel Xeon).", "r²SCAN+rVV10 relaxation of a molecule in our DFT code, with the learned potential OrbMol-v2 choosing the steps, 6 runs (2 to 31 atoms): 12 to 485 s each on 16 vCPUs (AMD EPYC, Intel Xeon).", "r²SCAN+rVV10 single point of a molecule in our DFT code, with a search for lower electronic states, 4 runs (2 to 16 atoms): 32 to 92 s each on 8 vCPUs (AMD EPYC).", "rev-vdW-DF2 single point of a molecule in our DFT code, with a search for lower electronic states, 3 runs (2 to 16 atoms): 18 to 47 s each on 8 vCPUs (AMD EPYC).", "RPBE single point of a molecule in our DFT code, with a search for lower electronic states, 3 runs (2 to 16 atoms): 9 to 29 s each on 8 vCPUs (AMD EPYC).", "HSE06-D3(BJ) single point of a molecule in our DFT code, with a search for lower electronic states (16 atoms): 27 s on 16 vCPUs (AMD EPYC).", "ωB97M-V single point of a molecule in our DFT code, with a search for lower electronic states (16 atoms): 129 s on 16 vCPUs (AMD EPYC).", "HSE06-D3(BJ) single point of a molecule in our DFT code, with a search for lower electronic states (2 atoms): 19 s on 8 vCPUs (AMD EPYC).", "ωB97M-V single point of a molecule in our DFT code, with a search for lower electronic states (2 atoms): 66 s on 8 vCPUs (AMD EPYC).", "r²SCAN+rVV10 single point of a molecule in our DFT code, with a search for lower electronic states, 2 runs (31 atoms): 81 to 98 s each on 16 vCPUs (AMD EPYC).", "rev-vdW-DF2 single point of a molecule in our DFT code, with a search for lower electronic states (31 atoms): 38 s on 16 vCPUs (AMD EPYC).", "RPBE single point of a molecule in our DFT code, with a search for lower electronic states (31 atoms): 30 s on 16 vCPUs (AMD EPYC).", "HSE06-D3(BJ) single point of a molecule in our DFT code, with a search for lower electronic states, 2 runs (3 to 31 atoms): 16 to 23 s each on one H200.", "ωB97M-V single point of a molecule in our DFT code, with a search for lower electronic states, 2 runs (3 to 31 atoms): 18 to 34 s each on one H200.", "r²SCAN+rVV10 single point of the bulk crystal in our DFT code, with a search for lower electronic states (6 atoms): 13 s on 16 vCPUs (Intel Xeon).", "rev-vdW-DF2 single point of the bulk crystal in our DFT code, with a search for lower electronic states (6 atoms): 5 s on 16 vCPUs (AMD EPYC).", "RPBE single point of the bulk crystal in our DFT code, with a search for lower electronic states (6 atoms): 11 s on 16 vCPUs (AMD EPYC).", "HSE06-D3(BJ) single point of the bulk crystal in our DFT code, with a search for lower electronic states (6 atoms): 12 s on one H100.", "ωB97M-V single point of the bulk crystal in our DFT code, with a search for lower electronic states (6 atoms): 13 s on one H100."]}